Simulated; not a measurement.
{"formula": "HfFeRhSn", "space_group": "F-43m", "property": "orbital make-up of the electronic states", "method": {"name": "r²SCAN, with Löwdin's projections of the states", "program": "our DFT code", "known_error": "In our tests on 61 crystals, our DFT code and VASP agreed within 0.05 eV on a centre and 1 point on a share nine times in ten, but another choice of orbitals often changes a share by 10 to 60% of itself, and typically moves a centre by 0.1 eV, or by 0.3 for an early metal's d and 0.7 for a metal's p."}, "notes": ["Our DFT code projects the states on free atoms' orbitals, made orthogonal by Löwdin's method, and our own script averages over energy, so counts and shares are approximate.", "A shell's centre is the mean energy of the middle 80% of its filled states, over all its element's atoms, and its marks are the means around their 10% and 90% points. Its count includes its share of the bonds, so a formally empty shell has one too.", "Energies are from the Fermi level, and states are counted down to −12 eV, or −17 for Hf 5d, Sn 5s and Sn 5p. A shell may have gaps between its marks, so its centre is a mean and needn't be a level. Weight in a distant band can pull a mark far out, and the centre too.", "Densities of states are of both spins, and are converged to about 5%, except beside narrow peaks and in dips. Those at the Fermi level are averaged over about 0.1 eV, so beside a steep edge they take in its tail.", "The rest of the states lies in shells that aren't named, such as most elements' outer s, or in no orbital, as between the atoms. Most metals' empty p shells aren't projected on, so their neighbours' counts and shares take in part of that weight.", "These states are calculated without spin–orbit coupling, which would split Hf 5d and Sn 5p.", "The remaining notes are on the crystal's structure and ground state.", "r²SCAN puts the magnetic metals Cr, Fe and Co too low in energy beside many of their compounds, so one that has been made can seem unstable, most of all where that element is among its competing phases.", "r²SCAN can give a metal moments that are too large, or that the real one lacks, and can choose the wrong order."], "caution": "The crystal's structure or ground state is in some doubt; see the notes after the results.", "structure": {"cell": {"a": 6.376}, "sites": [["Hf", "4a", 0, 0, 0], ["Fe", "4c", 0.25, 0.25, 0.25], ["Rh", "4d", 0.75, 0.75, 0.75], ["Sn", "4b", 0.5, 0.5, 0.5]], "relaxed_in": "r²SCAN", "starting_structure": "a calculated one from the Open Quantum Materials Database"}, "values": {"filled_shells": {"Hf 5d": {"electrons_per_atom": 3.1, "centre_eV": -2.81, "lower_mark_eV": -6.3, "upper_mark_eV": -0.7}, "Fe 3d": {"electrons_per_atom": 6.9, "centre_eV": -1.72, "lower_mark_eV": -3.6, "upper_mark_eV": -0.4}, "Rh 4d": {"electrons_per_atom": 8.4, "centre_eV": -3.07, "lower_mark_eV": -4.8, "upper_mark_eV": -1.4}, "Sn 5s": {"electrons_per_atom": 1.2, "centre_eV": -8.78, "lower_mark_eV": -9.9, "upper_mark_eV": -4.6}, "Sn 5p": {"electrons_per_atom": 3.0, "centre_eV": -3.92, "lower_mark_eV": -5.9, "upper_mark_eV": -1.2}}, "states_at_the_fermi_level_per_eV_per_atom": 0.36, "mean_states_per_eV_per_atom_in_ranges_from_the_fermi_level": {"−1.5 to 0 eV": 0.9, "−0.3 to 0 eV": 0.66, "0 to 0.3 eV": 0.31, "0 to 1.5 eV": 0.34}, "shares_at_the_fermi_level_percent": {"Fe 3d": 46, "Hf 5d": 19, "Rh 4d": 18, "Sn 5p": 9, "Sn 5s": 1, "the rest": 8}, "states_at_the_fermi_level_per_eV_per_atom_of_its_element": {"Hf 5d": 0.27, "Fe 3d": 0.65, "Rh 4d": 0.25, "Sn 5s": 0.013, "Sn 5p": 0.13}}, "ground_state": {"method": "r²SCAN", "program": "our DFT code", "energy_above_hull_meV_per_atom": 76, "magnetic_order": "antiferromagnetic"}, "notes_on_the_results": {"notes": ["Within 1.5 eV of the Fermi level the density of states, per eV and atom and averaged over about 0.1 eV, is highest (1.42) at −1.00 eV. It stays above half of that from −1.18 to −0.18 eV. Within 1.5 eV of the Fermi level it is lowest (0.28) at +1.00 eV.", "The remaining notes are on the crystal's structure and ground state.", "In its magnetic order, a distortion strains the crystal by up to 0.2%, which is averaged out in the structure that is given."]}, "run_times": {"this_property": ["Our DFT code, r²SCAN single point with density of states (8 atoms, 384 k-points, 2,475-point k-mesh for the density of states, spin-polarised): 42 s on 16 vCPUs (AMD EPYC)."]}}